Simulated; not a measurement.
{"formula": "NaMo2(PO4)3", "space_group": "C2", "property": "magnetic ordering temperature, exchange couplings and magnons", "method": {"name": "r²SCAN+U (U = 2.7 eV on Mo) fit to collinear orders' energies, with a classical Monte Carlo", "program": "The DFT code and UppASD 6.0.2", "known_error": "On oxides and fluorides with a U it was mostly too low, and came within a quarter of the measured ordering temperature for 7 of 9 in our first test but only 1 of 11 in a second, where it gave 0.1 to 2 times the measured one, and it was far too high for a ferromagnetic iodide."}, "notes": ["The couplings are from the energies of collinear orders, with the relaxed crystal held. 23 runs were made, in cells of up to 144 atoms. The k-meshes have 9 to 12 points.", "The magnons are from linear spin-wave theory without anisotropy.", "The Curie–Weiss temperature is much rougher than an ordering temperature, and can have the wrong sign where couplings compete.", "A coupling's neighbours are the number of such pairs that an atom of its first site has, on average.", "With the same couplings, quantum spins S would have mean-field and Curie–Weiss temperatures (S + 1)/S times as large as these classical ones.", "With a U the couplings and magnons may still be too strong. Classical spins order too low, which can hide that in the temperature.", "An element's sites are numbered as they come in the structure.", "The remaining notes are on the crystal's structure and ground state.", "The gap in r²SCAN+U may be too narrow, but a U on Mo or W can also open a gap in a crystal that is really a metal.", "r²SCAN+U can choose the wrong magnetic order, or give one to a crystal that really has none.", "With a U, an order of the d orbitals can distort a crystal far more than it really does."], "structure": {"cell": {"a": 15.146, "b": 8.654, "c": 8.919, "beta": 124.48}, "sites": [["Na", "4c", 0.2475, 0, 0.2507], ["Mo", "4c", 0.1058, 0.4968, 0.318], ["Mo", "4c", 0.1056, 0.9974, 0.8186], ["P", "2a", 0, 0.2067, 0], ["P", "2b", 0, 0.2889, 0.5], ["P", "4c", 0.1437, 0.8529, 0.4968], ["P", "4c", 0.1454, 0.64, 0.9983], ["O", "4c", 0.0416, 0.9127, 0.3217], ["O", "4c", 0.0475, 0.5766, 0.8246], ["O", "4c", 0.0614, 0.1894, 0.6719], ["O", "4c", 0.0631, 0.305, 0.174], ["O", "4c", 0.0834, 0.1078, 0.0003], ["O", "4c", 0.0828, 0.3891, 0.4982], ["O", "4c", 0.1459, 0.8828, 0.6662], ["O", "4c", 0.1481, 0.5986, 0.1674], ["O", "4c", 0.1523, 0.6756, 0.4867], ["O", "4c", 0.1523, 0.8171, 0.9948], ["O", "4c", 0.2372, 0.9266, 0.5029], ["O", "4c", 0.2436, 0.5718, 0.011]], "relaxed_in": "r²SCAN+U (U = 2.7 eV on Mo)", "starting_structure": "a measured one from the Crystallography Open Database"}, "values": {"neel_temperature_K": 21, "mean_field_temperature_K": 43, "curie_weiss_temperature_K": 6.5, "model_keeps_the_order": true, "magnon_bandwidth_meV": 14, "fastest_magnon_speed_km_per_s": 3.0, "slowest_magnon_speed_km_per_s": 1.3, "mean_spins_with_what_they_induce_μB": {"Mo1": 2.0, "Mo2": 2.0}, "chief_couplings": [{"pair": "Mo1–Mo1", "distance_Å": 4.68, "neighbours": 1, "spins": "opposed", "J_meV": -7.42}, {"pair": "Mo1–Mo1", "distance_Å": 5.68, "neighbours": 2, "spins": "parallel", "J_meV": 1.33}, {"pair": "Mo2–Mo2", "distance_Å": 4.69, "neighbours": 1, "spins": "opposed", "J_meV": -3.16}, {"pair": "Mo2–Mo2", "distance_Å": 5.69, "neighbours": 2, "spins": "parallel", "J_meV": 0.87}, {"pair": "Mo2–Mo2", "distance_Å": 5.69, "neighbours": 1, "spins": "opposed", "J_meV": -0.43}, {"pair": "Mo1–Mo2", "distance_Å": 5.1, "neighbours": 1, "spins": "parallel", "J_meV": 1.68}, {"pair": "Mo1–Mo2", "distance_Å": 5.1, "neighbours": 1, "spins": "parallel", "J_meV": 1.58}, {"pair": "Mo1–Mo2", "distance_Å": 5.16, "neighbours": 1, "spins": "opposed", "J_meV": -0.27}, {"pair": "Mo1–Mo2", "distance_Å": 6.21, "neighbours": 1, "spins": "opposed", "J_meV": 0.56}, {"pair": "Mo1–Mo2", "distance_Å": 6.21, "neighbours": 1, "spins": "opposed", "J_meV": 0.41}, {"pair": "Mo1–Mo2", "distance_Å": 6.21, "neighbours": 1, "spins": "opposed", "J_meV": 0.33}, {"pair": "Mo1–Mo2", "distance_Å": 6.21, "neighbours": 1, "spins": "opposed", "J_meV": 0.26}, {"pair": "Mo1–Mo2", "distance_Å": 6.24, "neighbours": 1, "spins": "parallel", "J_meV": 0.23}, {"pair": "Mo1–Mo2", "distance_Å": 6.24, "neighbours": 1, "spins": "parallel", "J_meV": 0.19}]}, "ground_state": {"method": "r²SCAN+U", "program": "dft", "energy_above_hull_meV_per_atom": 0, "magnetic_order": "antiferromagnetic"}, "notes_on_the_results": {"notes": ["They are fitted to E = −Σ J e·e over pairs of unit vectors, so a positive J favours parallel spins. There are 16 couplings, out to 6.3 Å, which take in those of longer bonds. Of the couplings, 2 are too small to tell from none, and taken as none. The fit misses the energies by 0.04 meV per spin, where those energies span 11 meV per spin.", "All of one atom's couplings add up to: Mo1 +12.5, Mo2 +7.73 meV. In such a sum each counts as positive where it favours this order. In the model, parallel spins lie 4.2 meV per spin above this order, with the structure held.", "In the model this order is stable against every small turn, so no spiral, canting or other order lies lower.", "The remaining notes are on the crystal's structure and ground state.", "The crystal's relaxation began in space group R-3c with 36 atoms in the primitive cell, and didn't keep that symmetry."]}, "run_times": {"this_property": ["r²SCAN+U single point, 23 runs (spin-polarised): from 33 s (72 atoms, 12 k-points) to 3.7 min (144 atoms, 9 k-points) on 16 vCPUs, summing to 36 min.", "UppASD, classical Heisenberg Monte Carlo temperature scan with the model's ground state and spin waves (8 spins and 50 couplings per cell, supercells of some thousands of spins): 29 s on 16 vCPUs (AMD EPYC).", "Together these used 9.7 vCPU-hours."]}}